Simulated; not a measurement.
{"formula": "Ba2CdUO6", "space_group": "Fm-3m", "property": "electric field gradients and quadrupole couplings", "method": {"name": "r²SCAN", "program": "dft", "known_error": "In our tests on 74 crystals, 83 quadrupole couplings of various elements lay typically 10% from the measured ones, and within 25% four times in five, though small ones can be far off."}, "notes": ["The gradients are for atoms at rest. Vzz is the tensor's principal value of largest size. A coupling is the size of eQVzz/h, for the isotope's tabulated quadrupole moment Q (Stone, IAEA, INDC(NDS)-0833, 2021).", "Spin–orbit coupling is left out, which can move the gradients at and beside U. In our tests it moved some heavy elements' by next to nothing, and Bi's in Bi₂Se₃ by over half.", "The remaining notes are on the crystal's structure and ground state.", "A real form can lie above another if it is made at high pressure or temperature. DFT can also misrank two forms, as r²SCAN puts rutile above anatase, and hcp Co above bcc.", "Where empty 5f levels set the gap, that in r²SCAN can be far narrower than a hybrid functional's, and we haven't tested it against measurement.", "With spin–orbit coupling a gap in r²SCAN is usually too narrow, so it needn't be nearer the real one than the gap without."], "caution": "The crystal's structure or ground state is in some doubt; see the notes after the results.", "values": {"sites": {"Ba": {"Vzz_1e21_V_per_m2": 0.0}, "Cd": {"Vzz_1e21_V_per_m2": 0.0}, "U": {"Vzz_1e21_V_per_m2": 0.0}, "O": {"Vzz_1e21_V_per_m2": 1.98, "asymmetry": 0.0, "Vzz_axis": "along ⟨100⟩ (along its bonds to Cd and U)", "isotope": "17O", "quadrupole_coupling_size_MHz": 1.23, "highest_NQR_line_MHz": 0.368}}}, "structure": {"cell": {"a": 8.651}, "sites": [["Ba", "8c", 0.25, 0.25, 0.25], ["Cd", "4a", 0, 0, 0], ["U", "4b", 0.5, 0.5, 0.5], ["O", "24e", 0.2606, 0, 0]], "relaxed_in": "r²SCAN", "starting_structure": "a calculated one from the Materials Project"}, "ground_state": {"method": "r²SCAN", "program": "dft", "energy_above_hull_meV_per_atom": 20, "magnetic_order": "none"}, "notes_on_the_results": {"notes": ["Among the atoms of O, Vzz lies along 3 different directions.", "By Löwdin's projections, O's p orbital along the axis of Vzz holds 1.59 electrons, and the two across it 1.66 each on average. These counts move charge from anions to cations, so they compare only between sites with like neighbours, and to about 0.03 electron. In our tests an imbalance of under 0.2 electron followed the gradient poorly.", "The remaining notes are on the crystal's structure and ground state.", "The crystal lies 20 meV per atom above another structure of this formula, one from OQMD in space group C2/m."]}, "run_times": {"this_property": ["r²SCAN single point with electric field gradients (10 atoms, 6×6×6 k-mesh): 11 s on 4 vCPUs (AMD EPYC).", "r²SCAN single point (10 atoms, 6×6×6 k-mesh): 8 s on 4 vCPUs (AMD EPYC).", "Together these used 76 vCPU-seconds."]}}